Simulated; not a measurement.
{"formula": "MgSn2Bi", "space_group": "P2_1/m", "property": "band gap", "method": {"name": "HSE06, without phonons or spin–orbit coupling, but for the values that name the coupling", "program": "dft", "known_error": "In our tests HSE06 closed several narrow gaps, of up to 0.3 eV, and an optical one of 0.75 eV. A zero can also be false where the real crystal has a lower symmetry."}, "structure": {"cell": {"a": 4.511, "b": 4.269, "c": 11.276, "beta": 90.48}, "sites": [["Mg", "2e", 0.1027, 0.25, 0.3735], ["Sn", "2e", 0.1002, 0.25, 0.8666], ["Sn", "2e", 0.3905, 0.25, 0.1132], ["Bi", "2e", 0.386, 0.25, 0.6245]], "relaxed_in": "r²SCAN+rVV10", "starting_structure": "a calculated one from the Alexandria database"}, "values": {"band_gap_eV": 0.0, "band_gap_with_spin_orbit_eV": 0.0}, "ground_state": {"method": "r²SCAN+rVV10", "program": "dft", "energy_above_hull_meV_per_atom": 110, "band_gap_eV": 0.0, "band_gap_with_spin_orbit_eV": 0.0, "magnetic_order": "none"}, "notes_on_the_results": {"notes": ["When HSE06 is made self-consistent with spin–orbit coupling, there is still no gap."]}, "run_times": {"this_property": ["HSE06 single point with band energies (8 atoms, 72 k-points, bands at 12 k-points): 25 s on 16 vCPUs (AMD EPYC).", "r²SCAN+SOC single point with band energies (8 atoms, 120 k-points, with a search for the band edges over many further k-points): 12 s on 16 vCPUs (AMD EPYC).", "HSE06+SOC single point with band energies (8 atoms, 72 k-points, bands at 3 k-points): 1.9 min on 32 vCPUs (AMD EPYC).", "r²SCAN single point (8 atoms, 50 k-points): 7 s on 4 vCPUs (AMD EPYC).", "r²SCAN single point (8 atoms, 384 k-points): 8 s on 16 vCPUs (AMD EPYC).", "r²SCAN single point with band energies (8 atoms, 200 k-points, bands at 303 k-points): 16 s on 16 vCPUs (AMD EPYC).", "Together these used 77 vCPU-minutes."]}}